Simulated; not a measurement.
{"formula": "HoNi2Si2", "space_group": "I4/mmm", "property": "electron–phonon coupling and superconductivity", "method": {"name": "Harmonic phonons and their coupling to the electrons by linear response in r²SCAN, without spin–orbit coupling, and then the isotropic Eliashberg equations, with an assumed μ* of 0.13, the conventional value (arXiv:cond-mat/9604124), which we take at the phonons' root mean square energy", "program": "our DFT code", "known_error": "In our tests on 39 superconductors it gave 0.3 to 5.5 times the measured transition temperature, and typically 1.3 times, on 20 its λ was typically 1.5 times the value inferred from experiment, and a few metals that hardly superconduct, or don't, got transitions of up to 12 K, but no crystal in those tests has 4f moments."}, "notes": ["The mesh of phonons stands for a supercell 11 Å wide. The electrons' smearing of 0.4 eV, with which the phonons were calculated, can hide a weak charge-density wave. For the sums over the Fermi surface, the phonons and their coupling were interpolated onto a much denser mesh.", "Spin fluctuations are left out, and if they are strong here they would lower the transition, or remove it. The 4f moments of Ho, which would break the pairs and could remove any transition, are left out.", "In our test, V and two compounds of Ni got three to five times their measured transitions, and other crystals that are rich in V, Cr or Ni may too.", "Our own script gets the gap at 0 K, which is Δ and not 2Δ, from the isotropic transition by Mitrović's fit, the coherence length from that gap, and the penetration depth from λ and the plasma energy, as means over directions for a crystal without defects.", "The remaining notes are on the crystal's structure and ground state.", "Ho is calculated as trivalent, with its 4f electrons held in the core, so their moment and levels are left out. Its PAW file is pslibrary's, regenerated with an added f projector that was set by agreement with VASP."], "caution": "Some of these results are doubtful; see the notes after them.", "values": {"electron_phonon_coupling_lambda": 0.43, "lambda_by_the_element_that_moves": {"Ho": 0.1, "Ni": 0.2, "Si": 0.13}, "three_lowest_branches_share_of_lambda_percent": 24, "most_strongly_coupled_share_of_the_zone_that_gives_half_of_lambda_percent": 39, "superconducting_temperature_without_4f_moments_K": 0.65, "superconducting_temperature_at_other_mu_star_without_4f_moments_K": {"0.10": 1.3, "0.16": 0.26}, "superconducting_temperature_anisotropic_without_4f_moments_K": 0.88, "superconducting_temperature_by_mcmillans_formula_without_4f_moments_K": 0.77, "superconducting_temperature_by_allen_and_dynes_formula_without_4f_moments_K": 0.78, "superconducting_gap_without_4f_moments_meV": 0.099, "london_penetration_depth_without_4f_moments_nm": 46, "coherence_length_without_4f_moments_nm": 690, "sommerfeld_coefficient_with_phonon_enhancement_mJ_per_K2_per_mol_of_formula_units": 12, "states_of_both_spins_at_fermi_level_per_eV_per_atom": 0.68, "plasma_energy_eV": 5.1, "root_mean_square_fermi_speed_1e6_m_per_s": 0.47, "coupling_weighted_logarithmic_mean_phonon_energy_meV": 20, "coupling_weighted_root_mean_square_phonon_energy_meV": 27, "lambda_times_mean_square_phonon_energy_meV2": 320, "phonon_energy_below_which_half_of_lambda_lies_meV": 18, "highest_phonon_energy_meV": 50}, "structure": {"cell": {"a": 3.929, "c": 9.461}, "sites": [["Ho", "2a", 0, 0, 0], ["Ni", "4d", 0, 0.5, 0.25], ["Si", "4e", 0, 0, 0.3728]], "relaxed_in": "r²SCAN", "starting_structure": "a calculated one from the Materials Project"}, "ground_state": {"method": "r²SCAN", "program": "our DFT code", "energy_above_hull_meV_per_atom": 0, "magnetic_order_without_4f_moments": "none"}, "notes_on_the_results": {"notes": ["The density of states is averaged over much less than 0.1 eV, and a mean over that range differs from it.", "The anisotropic transition temperature is from equations that let the gap vary over the Fermi surface, and follow the density of states away from the Fermi level. At a quarter of that temperature, the middle 90% of the states at the Fermi level have gaps of 0.099 to 0.161 meV, a spread of 50% of their mean. With a transition under 1 K, that spread is unsure, and isn't among the values.", "With an eighth of the points on the mesh for the Fermi surface, λ comes out within 1%, and the transition within 0.1 K. The density of states on the mesh for the Fermi surface is 8% above the converged one, so λ is probably about as much too high. The figure that is given for the states at the Fermi level is the converged one, and not the mesh's. There were 2 runs, in which the phonons' mesh, the k-points and the Fermi surface's mesh stood for supercells of the following widths. At 11, 33 and 89 Å, the Fermi surface wasn't well resolved, and λ was 0.43. The run at 11, 33 and 134 Å gave this result. The phonons' own mesh wasn't refined. At q = (0.5, 0, 0.5) in the reciprocal axes of the cell that is given, where a distortion would double the primitive cell, the phonons are merely interpolated, so an instability there could be missed."]}, "run_times": {"this_property": ["Our DFT code, r²SCAN single point, 2 runs (5 atoms): 4 s (128 k-points) and 11 s (1,200 k-points) on 4 vCPUs (Intel Xeon).", "Our DFT code, r²SCAN relaxation (5 atoms, 512 k-points, 5 steps): 9 s on 4 vCPUs (AMD EPYC).", "Our DFT code, r²SCAN DFPT electron–phonon coupling with its ground state, Boltzmann resistivity and Eliashberg equations (5 atoms, 432 k-points, 16-point q-mesh, 8,192-point fine k- and q-mesh): 38 min on 16 vCPUs (AMD EPYC).", "Our DFT code, r²SCAN DFPT electron–phonon coupling with its ground state, Boltzmann resistivity and Eliashberg equations (5 atoms, 432 k-points, 16-point q-mesh, 27,648-point fine k- and q-mesh): 32 min on 60 vCPUs (Intel Xeon).", "Together these used 42 vCPU-hours."]}}